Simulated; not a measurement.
{"molecule": "IrO2H", "what": "How hydridodioxoiridium ionises, takes up an electron and breaks into ions, in the gas", "formula": "HIrO2", "about": "Each species is calculated as one molecule in vacuum, in its lowest form found. Molecules are chosen to fill series, and some have never been made.", "series": ["The ions of MO2H, in the gas", "The ions of IrO2X, in the gas", "The ions of IrOₙH, in the gas", "The ions of IrO2Hₙ, in the gas", "Ions by the loss of O from MO2H, in the gas", "Ions by the loss of O from IrO2X, in the gas", "Ions by the loss of O from IrO2Hₙ, in the gas", "Ions by the loss of H from MO2H, in the gas", "Ions by the loss of X from IrO2X, in the gas", "Ions by the loss of H from IrOₙH, in the gas"], "method": {"program": "PySCF 2.15.1, with density fitting. Our own code converges most of its orbitals, by direct minimisation, moves the atoms, and does some of its sums in a faster order.", "structures": "Relaxed in ωB97X-D3(BJ) and def2-TZVP (def2-SVP on C and H past 12 atoms), with core potentials beyond Kr, and with diffuse s and p functions for an anion. Differences of its forces gave the harmonic vibrations. Hirshfeld's charges and spins rest on spherical, spin-restricted Hartree–Fock atoms in their ground configurations, with fractional fillings.", "search": "A neutral's shapes, conformers and spins were searched with the learned potential OrbMol-v2, and then with DFT. Each ion was relaxed in its likely spins, first in def2-SVP, from the neutral's structure, from forms that the potential proposed and, with up to 8 atoms, from stretched and bent ones. It's the lowest form that any start reached, even if its bonds changed. Other isomers weren't searched for, and may lie lower.", "energies": "Differences of single points on those structures, with all electrons and scalar relativity (X2C), in x2c-TZVPPall with diffuse s, p and d functions (on H, x2c-TZVPall with a diffuse s). Each electronic state is the lowest found in ωB97X-D3(BJ), and the other methods start from it. Open shells are unrestricted, and so is a singlet where that was found to lower it. The main method is ωB97M-V, whose VV10 term is added after convergence, and B2GP-PLYP is a double hybrid. Each species has the spin that is lowest in ωB97M-V, unless all three other functionals put another lower. PBE0, and r²SCAN more so, tend to spread a hole or an extra electron too widely, which makes such ions too stable. An anion counts only if it holds its electron, in ωB97M-V and at its own structure, since the energy of one that doesn't depends on the basis.", "CCSD(T)": "On BHandHLYP's determinant of the same state, in x2c-QZVPPall with diffuse s to f functions (on H, x2c-TZVPPall with diffuse s and p). The empty orbitals are cut to the natural ones with fillings over about 10⁻⁴, and MP2 adds the rest. The valence is correlated, with the outer core of groups 1 to 12 and the filled d shell of groups 13 and 14. It isn't extrapolated to a complete basis.", "shared_terms": "Every method's value includes the same spin–orbit shift, from two-component X2C with Boettger's screening, in a split-valence basis, with 30% exact and 70% non-collinear Slater exchange, whose spin part is scaled where a transition metal's spin would otherwise change. In tests that scaling itself lowered a state by up to 0.14 eV (2% of an ionisation energy), and which states had it isn't recorded. The shift can also miss much of a degenerate level's lowering, which matters most in small radicals of heavy metals. Adiabatic values and thresholds are for 0 K, with the same unscaled zero-point energies. Vertical ones have none. An affinity is positive where the anion lies below the neutral."}, "checks_against_measurements": ["On 24 measured vertical ionisation energies of transition metals' compounds (d⁰ and d¹⁰ halides and oxides, metallocenes and two carbonyls), ωB97M-V is off by a mean of 0.22 eV (2.3%), which passes the limit of 5% that was set beforehand, as do its trends. It had no case like this one, so this counts as unchecked.", "On 23 measured adiabatic ionisation energies of transition metals' compounds (small oxides, carbonyls, Cp compounds and three monofluorides), ωB97M-V is off by a mean of 0.22 eV (2.9%), which passes the limit of 5% that was set beforehand, as do its trends. It had no case like this one, so this counts as unchecked.", "On 36 measured adiabatic electron affinities of transition metals' compounds (mostly oxides and carbonyls, with only two halides), ωB97M-V is off by a mean of 0.20 eV (9.8%), which passes the limit of 12% that was set beforehand, as do its trends. It had no case like this one, so this counts as unchecked.", "On 14 measured vertical detachment energies (two thirds of them of metal halides' closed-shell anions), ωB97M-V is off by a mean of 0.13 eV (2.7%), but that is too few to judge. It gave no value for 1 more. Its mean signed error is -2.0%, and its largest is 0.22 eV. Its differences between related molecules are 17% off, and 5 of the 5 that are clearly not zero have the right sign. The other methods' mean errors are PBE0-D3(BJ) 11.1% on 14, r²SCAN-D4 15.0% on 14, B2GP-PLYP-D3(BJ) 5.4% on 14, CCSD(T) 1.2% on 14.", "On 16 measured thresholds of dissociative ionisation (of halomethanes, three hydrides and three carbonyls), ωB97M-V is off by a mean of 0.25 eV (2.1%), which passes the limit of 3% that was set beforehand, as do its trends. It had no case like this one, so this counts as unchecked.", "Vertical affinities and the other thresholds have no check of their own."], "check_of_the_search": "120 of these molecules, of up to 25 atoms, were drawn at random and calculated again from other starts, with twice the search. Of 63 main-group ones, 59 kept their ionisation energies and adiabatic affinity within 0.05 eV (about 0.5% of an ionisation energy), and in 1 a value changed by over 0.2 eV or only one search found the ion. Of 57 with a transition metal, 54 kept their ionisation energies and adiabatic affinity within 0.05 eV (about 0.5% of an ionisation energy), and in none a value changed by over 0.2 eV or only one search found the ion.", "check_in_a_second_code": "Psi4 1.11 repeated ωB97M-V's single points for 56 small molecules drawn at random, from its own first guess and with no search for the electronic state. Of 99 adiabatic ionisation energies and affinities, 88 agree within 0.02 eV (about 0.2% of an ionisation energy, or 1% of an affinity), and 9 differ by over 0.1 eV. In 8 of those Psi4's total energies are the higher, as they would be if it stopped in a higher state. The median difference is 0.3 meV. ", "doubts": ["Some of these results are doubtful; see the notes after them."], "ionisation": {"vertical_ionisation_energy": {"eV": {"ωB97M-V": 11.17, "PBE0-D3(BJ)": 11.02, "r²SCAN-D4": 10.85, "B2GP-PLYP-D3(BJ)": 10.77, "CCSD(T)": 10.91}, "agreement": "They agree on its sign, and span 0.40 eV (4% of ωB97M-V's).", "of_which_eV": {"spin–orbit": -0.12}}, "adiabatic_ionisation_energy": {"eV": {"ωB97M-V": 10.95, "PBE0-D3(BJ)": 10.83, "r²SCAN-D4": 10.66, "B2GP-PLYP-D3(BJ)": 10.9, "CCSD(T)": 10.85}, "agreement": "They agree on its sign, and span 0.29 eV (3% of ωB97M-V's).", "of_which_eV": {"zero-point": 0.0, "spin–orbit": -0.08}}, "the_ion's_relaxation_from_the_neutral's_structure_in_ωB97M-V_eV": -0.27, "the_orbital_that_is_emptied_in_ωB97M-V": {"percent_on": {"Ir 5d": 60, "Ir 6s": 25, "O 2p": 10}, "rms_radius_Å": 1.3, "without_that_electron_it_is_a": "doublet"}}, "attachment": {"vertical_electron_affinity": {"eV": {"ωB97M-V": 1.62, "PBE0-D3(BJ)": 1.55, "r²SCAN-D4": 1.35, "B2GP-PLYP-D3(BJ)": 1.14, "CCSD(T)": 1.25}, "agreement": "They agree on its sign, and span 0.48 eV (30% of ωB97M-V's).", "of_which_eV": {"spin–orbit": 0.06}}, "adiabatic_electron_affinity": {"eV": {"ωB97M-V": 2.02, "PBE0-D3(BJ)": 1.94, "r²SCAN-D4": 1.85, "B2GP-PLYP-D3(BJ)": 1.66, "CCSD(T)": 1.76}, "agreement": "They agree on its sign, and span 0.36 eV (18% of ωB97M-V's).", "of_which_eV": {"zero-point": 0.05, "spin–orbit": 0.01}}, "anion's_vertical_detachment_energy": {"eV": {"ωB97M-V": 2.42, "PBE0-D3(BJ)": 2.32, "r²SCAN-D4": 2.09, "B2GP-PLYP-D3(BJ)": 1.78, "CCSD(T)": 1.92}, "agreement": "They agree on its sign, and span 0.64 eV (26% of ωB97M-V's).", "of_which_eV": {"spin–orbit": -0.01}}, "the_ion's_relaxation_from_the_neutral's_structure_in_ωB97M-V_eV": -0.39, "the_extra_electron's_orbital_in_the_relaxed_anion_in_ωB97M-V": {"percent_on": {"Ir 5d": 52, "O 2p": 47}, "rms_radius_Å": 1.5, "without_that_electron_it_is_a": "singlet"}}, "breaking": {"a_threshold_is": "The least energy that an electron has to bring, for two parts at rest in their lowest forms. An ion can appear later than that, since no barrier or rate of breaking is calculated, and attachment happens only at the molecule's resonances, which aren't calculated either. A negative threshold means that the step gives out energy. To break a bond into neutrals or an ion pair, an electron usually has to excite the molecule first, which can take several eV more than the energy given. Only the breaks that are listed were calculated, and another, such as one within a ligand or the loss of H2 or HX, may need less.", "breaks": [{"parts": [{"species": "Ir(O)H", "name": "hydridooxoiridium", "spins": {"Ir(O)H": "triplet", "Ir(O)H⁺": "quartet", "Ir(O)H⁻": "doublet"}, "in_ωB97M-V_eV": {"adiabatic ionisation energy": 9.34, "adiabatic electron affinity": 2.07}}, {"species": "O", "name": "oxygen atom", "spins": {"O": "triplet", "O⁺": "quartet", "O⁻": "doublet"}, "in_ωB97M-V_eV": {"adiabatic ionisation energy": 13.79, "adiabatic electron affinity": 1.47}}], "thresholds": [{"bond dissociation energy at 0 K": "IrO2H → Ir(O)H + O", "eV": {"ωB97M-V": 5.66, "PBE0-D3(BJ)": 5.69, "r²SCAN-D4": 6.13, "B2GP-PLYP-D3(BJ)": 6.25, "CCSD(T)": 6.12}, "agreement": "They agree on its sign, and span 0.59 eV (10% of ωB97M-V's).", "of_which_eV": {"zero-point": -0.12, "spin–orbit": -0.08}}, {"dissociative ionisation": "e⁻ + IrO2H → Ir(O)H⁺ + O + 2 e⁻", "eV": {"ωB97M-V": 15.01, "PBE0-D3(BJ)": 15.0, "r²SCAN-D4": 15.47, "B2GP-PLYP-D3(BJ)": 15.73, "CCSD(T)": 15.5}, "agreement": "They agree on its sign, and span 0.73 eV (5% of ωB97M-V's).", "of_which_eV": {"zero-point": -0.11, "spin–orbit": -0.07}, "dissociation_energy_of_IrO2H⁺_into_these_in_ωB97M-V_eV": 4.06}, {"dissociative ionisation": "e⁻ + IrO2H → Ir(O)H + O⁺ + 2 e⁻", "eV": {"ωB97M-V": 19.45, "PBE0-D3(BJ)": 19.52, "r²SCAN-D4": 19.81, "B2GP-PLYP-D3(BJ)": 19.9, "CCSD(T)": 19.62}, "agreement": "They agree on its sign, and span 0.45 eV (2% of ωB97M-V's).", "of_which_eV": {"zero-point": -0.12, "spin–orbit": -0.07}, "dissociation_energy_of_IrO2H⁺_into_these_in_ωB97M-V_eV": 8.5}, {"dissociative attachment": "e⁻ + IrO2H → Ir(O)H⁻ + O", "eV": {"ωB97M-V": 3.59, "PBE0-D3(BJ)": 3.72, "r²SCAN-D4": 4.15, "B2GP-PLYP-D3(BJ)": 4.21, "CCSD(T)": 3.99}, "agreement": "They agree on its sign, and span 0.62 eV (17% of ωB97M-V's).", "of_which_eV": {"zero-point": -0.14, "spin–orbit": -0.13}, "dissociation_energy_of_IrO2H⁻_into_these_in_ωB97M-V_eV": 5.61}, {"dissociative attachment": "e⁻ + IrO2H → Ir(O)H + O⁻", "eV": {"ωB97M-V": 4.19, "PBE0-D3(BJ)": 4.33, "r²SCAN-D4": 4.64, "B2GP-PLYP-D3(BJ)": 4.88, "CCSD(T)": 4.73}, "agreement": "They agree on its sign, and span 0.69 eV (16% of ωB97M-V's).", "of_which_eV": {"zero-point": -0.12, "spin–orbit": -0.08}, "dissociation_energy_of_IrO2H⁻_into_these_in_ωB97M-V_eV": 6.21}, {"ion pair": "e⁻ + IrO2H → Ir(O)H⁺ + O⁻ + e⁻", "eV": {"ωB97M-V": 13.54, "PBE0-D3(BJ)": 13.63, "r²SCAN-D4": 13.98, "B2GP-PLYP-D3(BJ)": 14.35, "CCSD(T)": 14.1}, "agreement": "They agree on its sign, and span 0.81 eV (6% of ωB97M-V's).", "of_which_eV": {"zero-point": -0.11, "spin–orbit": -0.07}}]}, {"parts": [{"species": "IrO2", "name": "iridium dioxide", "spins": {"IrO2": "doublet", "IrO2⁺": "singlet", "IrO2⁻": "singlet"}, "in_ωB97M-V_eV": {"adiabatic ionisation energy": 10.64, "adiabatic electron affinity": 3.5}}, {"species": "H", "name": "hydrogen atom", "spins": {"H": "doublet", "H⁺": "singlet", "H⁻": "singlet"}, "in_ωB97M-V_eV": {"adiabatic ionisation energy": 13.45, "adiabatic electron affinity": 0.76}}], "thresholds": [{"bond dissociation energy at 0 K": "IrO2H → IrO2 + H", "eV": {"ωB97M-V": 3.4, "PBE0-D3(BJ)": 3.42, "r²SCAN-D4": 3.68, "B2GP-PLYP-D3(BJ)": 3.48, "CCSD(T)": 3.52}, "agreement": "They agree on its sign, and span 0.28 eV (8% of ωB97M-V's).", "of_which_eV": {"zero-point": -0.23, "spin–orbit": 0.07}}, {"dissociative ionisation": "e⁻ + IrO2H → IrO2⁺ + H + 2 e⁻", "eV": {"ωB97M-V": 14.04, "PBE0-D3(BJ)": 13.99, "r²SCAN-D4": 14.07, "B2GP-PLYP-D3(BJ)": 13.68, "CCSD(T)": 13.87}, "agreement": "They agree on its sign, and span 0.39 eV (3% of ωB97M-V's).", "of_which_eV": {"zero-point": -0.22, "spin–orbit": -0.12}, "dissociation_energy_of_IrO2H⁺_into_these_in_ωB97M-V_eV": 3.09}, {"dissociative ionisation": "e⁻ + IrO2H → IrO2 + H⁺ + 2 e⁻", "eV": {"ωB97M-V": 16.86, "PBE0-D3(BJ)": 17.06, "r²SCAN-D4": 17.29, "B2GP-PLYP-D3(BJ)": 17.05, "CCSD(T)": 17.12}, "agreement": "They agree on its sign, and span 0.43 eV (3% of ωB97M-V's).", "of_which_eV": {"zero-point": -0.23, "spin–orbit": 0.07}, "dissociation_energy_of_IrO2H⁺_into_these_in_ωB97M-V_eV": 5.91}, {"dissociative attachment": "e⁻ + IrO2H → IrO2⁻ + H", "eV": {"ωB97M-V": -0.1, "PBE0-D3(BJ)": -0.04, "r²SCAN-D4": 0.18, "B2GP-PLYP-D3(BJ)": 0.04, "CCSD(T)": -0.07}, "agreement": "They disagree on its sign, and span 0.28 eV (280% of ωB97M-V's).", "of_which_eV": {"zero-point": -0.23, "spin–orbit": 0.02}, "dissociation_energy_of_IrO2H⁻_into_these_in_ωB97M-V_eV": 1.92}, {"dissociative attachment": "e⁻ + IrO2H → IrO2 + H⁻", "eV": {"ωB97M-V": 2.64, "PBE0-D3(BJ)": 2.84, "r²SCAN-D4": 3.0, "B2GP-PLYP-D3(BJ)": 2.97, "CCSD(T)": 2.8}, "agreement": "They agree on its sign, and span 0.36 eV (14% of ωB97M-V's).", "of_which_eV": {"zero-point": -0.23, "spin–orbit": 0.07}, "dissociation_energy_of_IrO2H⁻_into_these_in_ωB97M-V_eV": 4.66}, {"ion pair": "e⁻ + IrO2H → IrO2⁺ + H⁻ + e⁻", "eV": {"ωB97M-V": 13.28, "PBE0-D3(BJ)": 13.41, "r²SCAN-D4": 13.4, "B2GP-PLYP-D3(BJ)": 13.18, "CCSD(T)": 13.15}, "agreement": "They agree on its sign, and span 0.26 eV (2% of ωB97M-V's).", "of_which_eV": {"zero-point": -0.22, "spin–orbit": -0.12}}]}], "notes": ["In ωB97M-V the lowest dissociative ionisation here is e⁻ + IrO2H → IrO2⁺ + H + 2 e⁻, at 14.04 eV. It's the lowest in the other methods too.", "In ωB97M-V the lowest dissociative attachment here is e⁻ + IrO2H → IrO2⁻ + H, at -0.10 eV. It's the lowest in the other methods too."]}, "structures": [{"species": "IrO2H", "spin": "singlet", "spins_relaxed": ["singlet", "triplet", "quintet"], "starts_relaxed": {"by the learned potential": 30, "by DFT": 15}, "in_ωB97X-D3(BJ)": {"parts": [{"part": "Ir", "count": 1, "Hirshfeld_charge_e": 0.45}, {"part": "O", "count": 2, "distances_Å": {"Ir–O": 1.669}, "Hirshfeld_charge_e": -0.23}, {"part": "H", "count": 1, "distances_Å": {"Ir–H": 1.581}, "Hirshfeld_charge_e": 0.02}], "angles_degrees": {"H–Ir–O": [106], "O–Ir–O": [148]}, "zero_point_energy_eV": 0.363, "harmonic_wavenumbers_cm⁻¹": "247 349 767 1058 1110 2330", "atoms_Å": "Ir 0.000 0.000 0.000; O -0.054 0.903 -1.403; O 0.892 -0.544 1.302; H -1.442 -0.627 0.169"}}, {"species": "IrO2H⁺", "spin": "doublet", "⟨S²⟩_in_ωB97M-V": 0.76, "spins_relaxed": ["doublet", "quartet"], "starts_relaxed": {"by the learned potential": 24, "by DFT": 9}, "in_ωB97X-D3(BJ)": {"parts": [{"part": "Ir", "count": 1, "Hirshfeld_charge_e": 0.96, "Hirshfeld_spin": 0.68}, {"part": "O", "count": 2, "distances_Å": {"Ir–O": 1.656}, "Hirshfeld_charge_e": -0.04, "Hirshfeld_spin": 0.15}, {"part": "H", "count": 1, "distances_Å": {"Ir–H": 1.579}, "Hirshfeld_charge_e": 0.12, "Hirshfeld_spin": 0.02}], "angles_degrees": {"H–Ir–O": [102], "O–Ir–O": [138]}, "zero_point_energy_eV": 0.364, "harmonic_wavenumbers_cm⁻¹": "256 377 756 1052 1112 2323", "atoms_Å": "Ir 0.000 0.000 0.000; O -0.250 1.192 -1.123; O 0.586 -0.139 1.543; H -1.438 -0.638 0.133"}}, {"species": "IrO2H⁻", "spin": "doublet", "⟨S²⟩_in_ωB97M-V": 0.76, "spins_relaxed": ["doublet", "quartet"], "starts_relaxed": {"by the learned potential": 28, "by DFT": 9}, "in_ωB97X-D3(BJ)": {"parts": [{"part": "Ir", "count": 1, "Hirshfeld_charge_e": 0.01, "Hirshfeld_spin": 0.57}, {"part": "O", "count": 2, "distances_Å": {"Ir–O": 1.734}, "Hirshfeld_charge_e": -0.46, "Hirshfeld_spin": 0.22}, {"part": "H", "count": 1, "distances_Å": {"Ir–H": 1.603}, "Hirshfeld_charge_e": -0.09, "Hirshfeld_spin": -0.01}], "angles_degrees": {"H–Ir–O": [112], "O–Ir–O": [135]}, "zero_point_energy_eV": 0.318, "harmonic_wavenumbers_cm⁻¹": "64 239 740 907 977 2205", "atoms_Å": "Ir 0.000 0.000 0.000; O 0.223 0.701 -1.571; O 1.011 -0.843 1.130; H -1.493 0.200 0.549"}}], "notes_on_the_results": {"doubts": ["ωB97M-V is 0.57 eV from CCSD(T) for e⁻ + IrO2H → Ir(O)H⁺ + O⁻ + e⁻ (and over 0.35 eV for the vertical electron affinity, the anion's vertical detachment energy and 4 more thresholds), so the main value is unsure.", "CCSD(T) is unsure, since its triples move it by 1.04 eV for e⁻ + IrO2H → Ir(O)H⁺ + O + 2 e⁻ (and over 0.6 eV for 5 more thresholds)."]}, "run_times": ["search over shapes, conformers and spins, with the learned potential OrbMol-v2, 3 runs (3 to 4 atoms): 13 to 24 s each on 4 vCPUs (AMD EPYC).", "ωB97X-D3(BJ) relaxations of a neutral species, with its vibrations, and its single points in four functionals and with spin–orbit coupling, and its ions at that structure, its Hartree–Fock orbitals and its dipole in small fields, in PySCF, 5 runs (1 to 4 atoms): 6 to 606 s each on 4 vCPUs (AMD EPYC).", "CCSD(T) in a quadruple-zeta basis, in PySCF, 15 runs (3 to 4 atoms): 63 to 378 s each on 8 vCPUs (AMD EPYC, Intel Xeon).", "search over the ions' shapes, conformers and spins, with the learned potential OrbMol-v2, 3 runs (3 to 4 atoms): 20 to 23 s each on 4 vCPUs (AMD EPYC).", "ωB97X-D3(BJ) relaxations of a cation, with its vibrations, and its single points in four functionals and with spin–orbit coupling, in PySCF, 5 runs (1 to 4 atoms): 4 to 1,010 s each on 4 vCPUs (AMD EPYC, Intel Xeon).", "ωB97X-D3(BJ) relaxations of an anion, with its vibrations, and its single points in four functionals and with spin–orbit coupling, in PySCF, 5 runs (1 to 4 atoms): 4 to 444 s each on 4 vCPUs (AMD EPYC).", "CCSD(T) in a quadruple-zeta basis, in PySCF, 6 runs (1 atoms): 4 to 10 s each on 4 vCPUs (AMD EPYC).", "a repeat of a neutral's Hartree–Fock orbitals, in PySCF (4 atoms): 9 s on 16 vCPUs (AMD EPYC)."]}